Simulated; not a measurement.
{"formula": "BaAgF6", "space_group": "R-3m", "property": "lattice thermal conductivity", "of": {"temperature_K": 300}, "method": {"name": "harmonic phonons by finite displacements in r²SCAN", "program": "Our DFT code for the forces and phonopy 4.13 for the interpolation, with our own scripts for the force constants and sums", "known_error": "In our tests of r²SCAN, 11 of 136 crystals with a measured structure had an imaginary mode, and in 7 crystals whose lowest mode was at 20i to 73i cm⁻¹, VASP's lay within 9 cm⁻¹ of it."}, "notes": ["The electrons are smeared by 0.15 eV, which weakens any anomaly that comes from the Fermi surface.", "The k-points can move a metal's low modes far: in our tests a denser mesh raised one by half in one metal, and made a large imaginary one real in another.", "The spectrum is that of this magnetic state, and weak moments that the real metal lacks could hide an instability.", "Wavevectors q are in the reciprocal axes of the conventional cell.", "The remaining notes are on the crystal's structure and ground state.", "Without a U, r²SCAN can turn an insulating oxide or halide with moments into a metal.", "r²SCAN can give a metal moments that are too large, or that the real one lacks, and can choose the wrong order."], "caution": "Some of these results are doubtful; see the notes after them.", "values": {"conductivity_W_per_m_K": null}, "structure": {"cell": {"a": 7.539, "c": 7.211}, "sites": [["Ag", "3a", 0, 0, 0], ["Ba", "3b", 0, 0, 0.5], ["F", "18h", 0.1179, 0.8821, 0.1727]], "relaxed_in": "r²SCAN", "starting_structure": "a calculated one, made by putting other elements into a structure from the Materials Project or the Crystallography Open Database and relaxing it with the learned potential PET-OMat"}, "ground_state": {"method": "r²SCAN", "program": "our DFT code", "energy_above_hull_meV_per_atom": 11, "magnetic_order": "ferromagnetic", "kind_of_order_is_decided_in_this_method": false}, "notes_on_the_results": {"notes": ["No conductivity was calculated, since the Boltzmann equation needs every phonon to be real.", "The imaginary modes weren't calculated again with more k-points, although too few can make one where the bands are steep.", "There are imaginary modes at 4 of the 4 wavevectors that were calculated. The lowest calculated mode is 345i cm⁻¹ at q = (0, 1/2, 1). It has 100% of its kinetic energy on F. F moves furthest. So in r²SCAN the crystal would distort at 0 K, but that functional can invent such a mode in a magnetic metal. In our test it gave a stable ferromagnet (hcp Co) a mode of about 250i cm⁻¹ in two codes, where PBEsol has a real one at 266 cm⁻¹.", "The remaining notes are on the crystal's structure and ground state.", "The crystal lies 11 meV per atom above another structure of this formula, one from our own calculations in space group C2/m.", "The magnetic order is undecided, since the lowest states are too close to rank with confidence.", "The Ag ions lie on a symmetry axis and, by a rough count from the net moment, may have their d level partly filled. Uniform strains that split it led to no clearly lower state, but no run started from a Jahn–Teller distortion that alternates from ion to ion. So r²SCAN could have missed a gap that needs such a distortion, or an order of the orbitals or charges."]}, "run_times": {"this_property": ["Our DFT code, r²SCAN single point, 28 runs (spin-polarised): from 15 s (8 atoms, 896 k-points) to 2.1 min (16 atoms, 448 k-points) on 16 vCPUs (AMD EPYC), summing to 35 min.", "phonopy, phonon spectrum and thermal properties from given force constants (8 atoms): 3 s on 4 vCPUs (Intel Xeon).", "phonopy, phonon density of states from given force constants (8 atoms): 3 s on 4 vCPUs (Intel Xeon).", "Together these used 9.4 vCPU-hours."]}}